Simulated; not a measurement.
{"formula": "Mn2FeAl", "space_group": "Pmm2", "property": "magnetocrystalline anisotropy and orbital moments", "method": {"name": "r²SCAN with spin–orbit coupling, in the projected form, by second variation, summed by tetrahedra", "program": "dft", "known_error": "On 20 ferromagnetic metals in our tests, given their measured structures and orders, it had the measured easy direction for 16 and the anisotropy constant within a factor of two for 10, but another order can reverse its sign. r²SCAN has no unique form for spins that can tilt. On 60 random magnets with small cells, in the DFT code but with smearing, older PAW data and coarser k-meshes, the spin–orbit part in its multicollinear form, which we trust less, differed from the projected form's by a median of 21%, and had the other sign for 6. In the projected form, second variation came within 10% of self-consistent runs for 56 of the 58 of those that had both."}, "notes": ["These values belong to the calculated collinear order, which may well not be the real one, and another order would have others.", "The anisotropy is for 0 K, and includes the dipolar energy. We haven't tested the orbital moments against measurements.", "The remaining notes are on the crystal's structure and ground state.", "r²SCAN puts the magnetic metals Cr, Fe and Co too low in energy beside many of their compounds, so one that has been made can seem unstable, most of all where that element is among its competing phases.", "r²SCAN can give a metal moments that are too large, or that the real one lacks, and can choose the wrong order.", "r²SCAN's large moments on Mn made several metals' volumes over 5% too large in our tests."], "structure": {"cell": {"a": 2.898, "b": 3.309, "c": 5.533}, "sites": [["Mn", "1a", 0, 0, 0], ["Mn", "1d", 0.5, 0.5, 0.2423], ["Fe", "1a", 0, 0, 0.5], ["Al", "1d", 0.5, 0.5, 0.7217]], "relaxed_in": "r²SCAN", "starting_structure": "a calculated one from the Alexandria database"}, "values": {"anisotropy_constant_MJ_per_m3": 1.02, "anisotropy_energy_meV_per_magnetic_atom": 0.11, "easy_axis": "a", "hard_axis": "c", "direction_is_clear_of_the_k_point_error": true, "orbital_moments_μB": {"spins along a": {"Mn1": 0.016, "Mn2": 0.008, "Fe": 0.054, "Al": -0.002}, "spins along b": {"Mn1": 0.014, "Mn2": 0.008, "Fe": 0.052, "Al": -0.001}}}, "ground_state": {"method": "r²SCAN", "program": "dft", "energy_above_hull_meV_per_atom": 42, "magnetic_order": "antiferromagnetic"}, "notes_on_the_results": {"notes": ["In the calculated order, spins are opposed in all of the Mn1–Mn2 pairs at 2.58 Å and in none of the Fe–Mn2 pairs at 2.62 Å. An element's sites are numbered as they come in the structure. The real crystal's pattern can be another.", "Spin–orbit coupling is added to the collinear state by second variation. In r²SCAN the spin moments within atomic spheres are Mn1 ±3.47, Mn2 ±3.31, Fe ±2.52, Al ±0.10 μB. The magnetic atoms are taken to be those of Mn1, Mn2 and Fe.", "The easiest direction is a. Spins along b cost 0.113 meV per magnetic atom more, and along c, the hardest, 0.204. The barrier between the first two is K = 1.02 MJ/m³, to within about 0.03 from the k-points and how they are summed.", "In meV per magnetic atom, the energy along b less that along a is made of +0.088 from spin–orbit coupling in second variation with smearing, −0.002 from removing the smearing and +0.027 from the dipolar fields between the atoms (without a sample's shape). Half the change in each element's spin–orbit energy is Mn +0.036, Fe +0.052, Al +0.000. That splits what two elements cause together equally between them, and would add up to the first part if second order were exact.", "Orbital moments are means over a site's atoms, projected on orthogonalised (Löwdin) atomic orbitals, in second variation, and positive where parallel to the atom's spin.", "The dipolar part is summed over the spin density of the run without spin–orbit coupling. It leaves out each atom's field on itself, taking an atom to be all the points that lie nearest to it.", "In its projected form, r²SCAN sees the spin density only along the direction that is being tested, so a tilt of the spins away from that direction has no exchange field.", "The finest k-mesh has 2,880 points. The directions' energies are summed on it by tetrahedra, which have no smearing but converge more slowly with the k-mesh. The density, the spin and orbital moments and the elements' shares have a Gaussian smearing of 0.1 eV. The PAW data and the cutoff, of 561 eV, are the defaults of the DFT code."]}, "run_times": {"this_property": ["r²SCAN single point (8 atoms, 360 k-points, spin-polarised): 21 s on 4 vCPUs (Intel Xeon).", "NumPy and SciPy, dipolar sum over the spin density: 3 s on 4 vCPUs (Intel Xeon).", "r²SCAN single point with force-theorem magnetic anisotropy, continued from the converged state (8 atoms, 360 k-points, 2,880-point k-mesh for the non-self-consistent bands, spin-polarised): 5.0 min on 4 vCPUs (Intel Xeon).", "Together these used 22 vCPU-minutes."]}}